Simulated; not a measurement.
{"formula": "LaNi2Ge2", "space_group": "P4/nmm", "property": "relaxed structure and formation energy", "method": {"name": "r²SCAN", "program": "dft", "known_error": "On alloys and other crystals with few anions or none in our tests, it missed measured formation enthalpies by 0.05 eV per atom and volumes by 1.5% on average. Its competing phases and elements may have used any of our builds. Put on one zero, their energies agreed within 0.13 meV per atom in nine of ten, but about one magnetic run in fifty ended in another state."}, "notes": ["A learned potential took the relaxation's first steps, and DFT finished it. No distortion of lower symmetry was looked for, except any that an order of spins or orbitals brings, so the crystal may be unstable against one.", "The hull is built from a list of measured and predicted phases of these elements, in the same method. Most of those were relaxed by a learned potential and then loosely by DFT, which in a few left the potential's cell as it was.", "In our tests the cohesive energies of 22 transition metals missed by 0.4 eV per atom on average, and a compound carries its elements' errors in proportion.", "The states at the Fermi level are averaged over about 0.1 eV.", "A label such as Ni1 counts that element's sites, in the structure's order.", "The formation energy is relative to double hcp La, ferromagnetic fcc Ni and diamond Ge."], "values": {"formation_energy_eV_per_atom": -0.701, "energy_above_hull_meV_per_atom": 0, "cohesive_energy_eV_per_atom": 4.9, "band_gap_eV": 0.0, "states_at_fermi_level_per_eV_per_atom": 0.65, "unenhanced_sommerfeld_coefficient_mJ_per_K2_per_mol_of_atoms": 1.53, "density_g_per_cm3": 7.81, "volume_Å3_per_atom": 17.07, "magnetic_order": "none", "dimensions_of_bonding": 3, "is_polar": false, "nearest_neighbours_Å": {"Ni–Ge": 2.41, "La–Ni": 3.2}, "neighbours": {"La": "8 Ni (4 at 3.20 and 4 at 3.22 Å) and 8 Ge at 3.21 Å [1 more Ge at 3.61 Å]", "Ni1": "4 Ge at 2.42 Å, 4 Ni at 2.97 Å and 4 La at 3.20 Å", "Ni2": "5 Ge (4 at 2.41 and 1 at 2.46 Å) and 4 La at 3.22 Å", "Ge1": "4 Ni at 2.41 Å, 4 Ge at 2.97 Å and 4 La at 3.21 Å", "Ge2": "5 Ni (4 at 2.42 and 1 at 2.46 Å) and 4 La at 3.21 Å [1 more La at 3.61 Å]"}, "lowest_mixture_of_other_formulas": [{"formula": "LaNi5Ge3", "space_group": "Cmcm", "share_of_atoms": 0.4, "formation_energy_eV_per_atom": -0.518, "structure_is_from": "Alexandria"}, {"formula": "LaNiGe2", "space_group": "Cmcm", "share_of_atoms": 0.356, "formation_energy_eV_per_atom": -0.809, "structure_is_from": "the Materials Project"}, {"formula": "La3Ni4Ge4", "space_group": "Immm", "share_of_atoms": 0.244, "formation_energy_eV_per_atom": -0.739, "structure_is_by_analogy": true}], "energy_above_that_mixture_meV_per_atom": -26}, "measured": ["Measured on LaNi2Ge2 (I4/mmm): Sommerfeld coefficient 2.48 mJ/(K² mol of atoms) (from 2.93 to 6.41 K, from the heat capacity, on a polycrystal).", "Measured on LaNi2Ge2 (I4/mmm): band gap 0 eV (a metal, no gap)."], "structure": {"origin_choice": 2, "cell": {"a": 4.197, "c": 9.69}, "sites": [["La", "2c", 0.25, 0.25, 0.2492], ["Ni", "2a", 0.75, 0.25, 0], ["Ni", "2c", 0.25, 0.25, 0.6227], ["Ge", "2b", 0.75, 0.25, 0.5], ["Ge", "2c", 0.25, 0.25, 0.8762]], "relaxed_in": "r²SCAN", "before_relaxation": {"source": "a calculated one from the Open Quantum Materials Database", "space_group": "P4/nmm", "origin_choice": 2, "cell": {"a": 4.227, "c": 9.753}, "sites": [["La", "2c", 0.25, 0.25, 0.2487], ["Ni", "2a", 0.75, 0.25, 0], ["Ni", "2c", 0.25, 0.25, 0.6251], ["Ge", "2b", 0.75, 0.25, 0.5], ["Ge", "2c", 0.25, 0.25, 0.8753]]}}, "notes_on_the_results": {"notes": ["Another structure of this formula, one from the Materials Project in space group I4/mmm, is level with the crystal, and its volume is about 2% larger.", "The relaxed crystal is itself among the listed phases, one built by analogy with a form of LaPt₂Ge₂.", "No lower state came from starting with parallel or opposed spins. The first, coarse run had moments, which died in the relaxation."]}, "run_times": {"relaxation_and_ground_state": ["The learned potential PET-OMat, first guess at the structure, which DFT may not use (10 atoms): 9 s on 4 vCPUs (Intel Xeon).", "r²SCAN single point, 10 runs: from 8 s (10 atoms, 196 k-points, light settings) to 37 s (20 atoms, 98 k-points, spin-polarised, light settings) on 4 vCPUs (AMD EPYC), summing to 2.8 min.", "r²SCAN single point, 2 runs (20 atoms, spin-polarised, light settings): 16 s (100 k-points) and 26 s (108 k-points) on 16 vCPUs (AMD EPYC).", "r²SCAN relaxation, 2 runs (10 atoms, 256 k-points, spin-polarised, 4 steps): 16 to 19 s each on 16 vCPUs (AMD EPYC).", "r²SCAN single point with band energies (10 atoms, 256 k-points, bands at 144 k-points): 10 s on 16 vCPUs (AMD EPYC).", "Together these used 35 vCPU-minutes."]}}